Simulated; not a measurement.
{"material": "amorphous SiO₂/largely crystalline HfO₂ with an oxide layer of 75% Sm and 25% Rb", "family": "dipole layers between amorphous silica and largely crystalline hafnia", "design": {"dopant": "Rb", "codopant": "Sm", "share": 75}, "added_cations_1e14_per_cm2": {"Rb": 1.81, "Sm": 5.44}, "method": "Learned potentials made this structure. NEP89 quenched the two films, and PET-MAD relaxed them, and then, with every mass set to 25 u, melted the middle of the stack at 5000 K, held it at 3200 K for 4.5 ps, cooled it to 1400 K in 9 ps and then to 100 K, and relaxed it. r²SCAN in our DFT code at 500 eV (PAW, Γ point, dipole correction) then relaxed it for up to 12 steps, towards 0.12 eV/Å. Atoms tagged 0 stayed where the potentials put them, and those tagged 2 moved as one body. The undoped stacks' and crystalline oxides' values were calculated beforehand in our DFT code, with the same PAW files. A threshold shift is the vacuum step of a blank, which is the same stack with a layer of HfO₂, less this stack's. The learned potential is poor for open 4f shells, so it melted Y in place of Sm, and only the DFT relaxation tells the two apart. There Sm is trivalent, with its 4f electrons held in the core, so their levels are left out of the gap.", "check_against_measurements": "This method missed its check: for six elements, differences between mean shifts were 0.32 V off, where 0.25 was allowed and predicting no change gives 0.44. That supports a large change's direction, and not its size. The other quantities are unchecked. No measured shift was compared for Rb. No measured shift was compared for Sm.", "limits": "There is no silicon channel, gate metal or fixed charge, and the layer was put at the interface by hand. The potentials have no explicit long-range electrostatics. PET-MAD's energies favour large dipoles more than r²SCAN's do, so it probably exaggerates differences between layers. The slab's free faces can set its gap. The melt's height is fixed by an assumed volume for each oxide, which the added thickness mostly repeats.", "note": "This is one small glass. Its step scatters from glass to glass by 0.6 to 1.2 V, depending on the layer, so only the mean of many is a prediction. A state's shares are as our DFT code divides it among the atoms, and another division would give other shares.", "caution": "Some of these results are doubtful; see the notes after them.", "zero_of_the_shifts": "The blank only adds HfO₂ to HfO₂, which should shift nothing, yet its vacuum step lies 0.26 ± 0.05 V from that of the stack with no layer, for an unknown cause. So the zero of these shifts is unsure by about that much, and those from the blank were mostly more negative than the measured ones.", "threshold_shift_of_all_cells_V": {"mean": -0.799, "standard_error": 0.088, "cells": 126, "mean_from_the_stack_with_no_layer": -0.53}, "r2SCAN": {"vacuum_step_hafnia_less_silica_eV": -0.552, "slab_gap_eV": 4.202, "highest_filled_state_shares": {"O": 0.95, "Si": 0.0, "Hf": 0.02, "Sm": 0.02, "Rb": 0.01}, "lowest_empty_state_shares": {"O": 0.61, "Si": 0.32, "Hf": 0.02, "Sm": 0.04, "Rb": 0.01}, "threshold_shift_V": -0.413, "largest_force_left_eV_per_angstrom": 0.108, "dopants": {"Rb": {"effective_coordination_number": 5.71, "oxygen_bond_angstrom": 2.988, "share_of_its_oxygens_on_Si": 0.75, "share_of_its_oxygens_on_Hf": 0.42}, "Sm": {"effective_coordination_number": 5.56, "oxygen_bond_angstrom": 2.312, "share_of_its_oxygens_on_Si": 0.48, "share_of_its_oxygens_on_Hf": 0.48}}, "Si_O_Si_bridges": 41, "oxygens_on_one_Si": 14, "O_O_bonds": 0}, "HSE06_on_that_structure": {"vacuum_step_hafnia_less_silica_eV": -0.661, "slab_gap_eV": 5.134}, "structure_from_the_learned_potentials": {"cell_angstrom": [10.5, 10.5, 29.0], "elements": "O Si Si Si O O O Si O O O O O O O Si O O Si Si O O Si O O Si O O Si O Si O Si O Si O O O Si O O O O O Si Si O O O Si O O O O Si O O Si O O O O O Si O Si O Si Si Si O O O O Hf O O O Hf Hf O Hf O Hf Hf O O Hf O O O O Hf O O O O Hf Hf O O O Hf O O Hf O O O O Hf O Hf Hf O O Hf Hf Hf O O O O O O O O O Hf O O Hf Hf Hf Hf O O O O Hf O O O O Sm Sm O Sm Rb O O O Sm O O O Sm Sm Rb O O O", "tags": "000101011001010100111011011100010111100000010000100101010111101011000101121212111112222212121112122222221121222112121211212212111121221211222111111111111111111111", "positions_angstrom": [[7.743, 0.365, 5.394], [9.655, 6.299, 8.013], [7.18, 1.645, 6.269], [8.201, 5.616, 10.749], [1.966, 5.513, 5.596], [2.382, 3.388, 9.463], [10.245, 7.582, 7.228], [2.833, 9.669, 10.106], [2.73, 0.804, 10.332], [6.762, 8.245, 5.2], [7.498, 1.3, 7.847], [0.503, 2.188, 10.76], [8.402, 5.485, 7.362], [5.567, 0.684, 11.683], [0.429, 5.288, 7.935], [10.177, 0.954, 11.415], [3.124, 0.401, 6.621], [3.268, 7.054, 7.359], [1.003, 9.23, 12.595], [0.048, 3.79, 14.424], [6.672, 5.721, 10.27], [9.973, 4.476, 5.643], [5.12, 5.553, 10.765], [4.861, 6.215, 12.306], [5.882, 6.712, 7.187], [2.402, 7.992, 15.195], [6.674, 8.733, 11.979], [7.032, 9.85, 9.905], [1.796, 0.036, 7.491], [5.55, 1.588, 6.07], [4.544, 6.226, 7.945], [1.936, 8.934, 11.269], [3.195, 3.532, 8.037], [9.129, 6.54, 9.586], [8.375, 3.174, 12.251], [8.826, 1.618, 12.046], [8.654, 4.08, 10.896], [1.057, 1.199, 8.385], [6.973, 10.341, 8.396], [4.412, 6.795, 5.06], [4.245, 4.676, 7.563], [9.366, 8.758, 5.208], [4.045, 2.17, 8.146], [1.063, 2.515, 14.332], [7.913, 9.271, 5.789], [8.308, 4.665, 5.965], [7.144, 5.593, 5.161], [2.264, 9.379, 8.536], [6.896, 3.3, 12.806], [2.872, 6.86, 5.781], [5.365, 10.351, 8.038], [4.433, 6.414, 9.55], [7.734, 9.245, 7.438], [4.383, 9.218, 10.403], [6.051, 6.814, 5.575], [9.371, 3.77, 13.366], [7.751, 3.126, 5.939], [5.782, 9.758, 11.085], [0.627, 0.328, 12.615], [1.802, 8.914, 14.011], [1.356, 7.315, 16.267], [1.903, 3.441, 7.025], [8.319, 6.521, 12.063], [0.908, 4.65, 6.502], [3.298, 8.801, 16.305], [4.33, 5.718, 13.813], [0.64, 10.018, 6.519], [0.274, 8.526, 6.028], [4.538, 0.976, 7.188], [1.693, 1.933, 9.71], [1.712, 7.989, 5.39], [9.801, 10.286, 10.404], [1.453, 5.749, 18.464], [2.232, 5.849, 22.118], [9.966, 2.408, 19.83], [10.205, 2.354, 21.912], [9.918, 3.837, 15.933], [2.233, 9.35, 22.121], [5.13, 2.553, 19.759], [5.388, 5.863, 19.681], [6.224, 2.266, 18.207], [10.186, 5.795, 19.747], [0.717, 2.439, 18.262], [3.699, 9.348, 23.519], [6.363, 0.606, 22.417], [7.478, 2.357, 22.119], [4.95, 5.855, 21.935], [6.363, 7.604, 22.417], [4.113, 4.404, 19.13], [4.994, 0.602, 23.891], [2.34, 4.125, 16.659], [7.809, 4.106, 23.936], [9.854, 9.444, 19.694], [9.068, 4.158, 19.643], [1.052, 4.06, 20.323], [7.476, 9.355, 22.122], [4.033, 7.192, 18.691], [3.698, 2.348, 23.519], [8.955, 2.354, 23.5], [10.248, 7.604, 23.866], [7.807, 0.607, 23.934], [10.204, 5.853, 21.912], [3.698, 5.849, 23.517], [4.95, 9.354, 21.936], [8.427, 9.303, 18.122], [2.063, 7.808, 18.462], [2.55, 7.598, 23.935], [6.097, 7.674, 20.336], [2.551, 4.099, 23.935], [4.994, 7.6, 23.892], [1.119, 0.599, 22.4], [1.04, 7.619, 20.208], [0.667, 5.372, 16.456], [1.119, 4.099, 22.397], [3.319, 6.792, 14.558], [2.55, 0.598, 23.94], [2.843, 2.748, 15.127], [8.955, 5.853, 23.499], [2.273, 3.769, 18.71], [6.271, 4.149, 20.361], [10.249, 4.1, 23.868], [9.007, 7.465, 19.764], [10.246, 0.604, 23.867], [4.994, 4.102, 23.893], [5.638, 9.465, 17.87], [4.951, 2.356, 21.936], [3.025, 9.462, 19.298], [5.876, 0.499, 20.129], [4.904, 9.195, 19.749], [0.632, 9.288, 18.142], [2.233, 2.348, 22.121], [8.138, 7.336, 17.764], [1.118, 7.6, 22.397], [8.954, 9.353, 23.499], [7.1, 0.439, 18.108], [7.478, 5.854, 22.12], [5.538, 8.755, 14.739], [6.971, 0.708, 16.19], [7.809, 7.603, 23.934], [6.363, 4.104, 22.418], [10.204, 9.354, 21.912], [3.245, 2.045, 19.312], [0.695, 0.56, 20.262], [9.616, 6.044, 17.639], [4.911, 0.109, 15.597], [1.975, 0.592, 18.267], [4.667, 4.052, 10.809], [6.957, 7.413, 13.736], [9.466, 0.217, 15.01], [4.222, 1.636, 14.194], [3.792, 4.206, 13.846], [3.076, 1.321, 16.503], [8.748, 8.525, 10.941], [6.48, 6.223, 18.031], [0.888, 5.181, 14.452], [5.651, 5.893, 14.755], [5.213, 7.437, 16.437], [4.96, 2.581, 12.328], [7.165, 3.743, 16.017], [10.101, 8.465, 12.609], [8.739, 0.865, 19.419], [7.613, 7.507, 15.883]]}, "structure_after_r2SCAN": {"cell_angstrom": [10.5, 10.5, 29.0], "elements": "O Si Si Si O O O Si O O O O O O O Si O O Si Si O O Si O O Si O O Si O Si O Si O Si O O O Si O O O O O Si Si O O O Si O O O O Si O O Si O O O O O Si O Si O Si Si Si O O O O Hf O O O Hf Hf O Hf O Hf Hf O O Hf O O O O Hf O O O O Hf Hf O O O Hf O O Hf O O O O Hf O Hf Hf O O Hf Hf Hf O O O O O O O O O Hf O O Hf Hf Hf Hf O O O O Hf O O O O Sm Sm O Sm Rb O O O Sm O O O Sm Sm Rb O O O", "tags": "000101011001010100111011011100010111100000010000100101010111101011000101121212111112222212121112122222221121222112121211212212111121221211222111111111111111111111", "positions_angstrom": [[7.743, 0.365, 5.394], [9.655, 6.299, 8.013], [7.18, 1.645, 6.269], [8.292, 5.664, 10.764], [1.966, 5.513, 5.596], [2.41, 3.393, 9.465], [10.245, 7.582, 7.228], [2.82, 9.67, 10.122], [2.73, 0.806, 10.319], [6.762, 8.245, 5.2], [7.498, 1.3, 7.847], [0.572, 2.282, 10.793], [8.402, 5.485, 7.362], [5.671, 0.655, 11.734], [0.429, 5.288, 7.935], [10.261, 1.085, 11.519], [3.124, 0.401, 6.621], [3.268, 7.054, 7.359], [1.008, 9.316, 12.639], [0.264, 4.141, 14.373], [6.786, 5.93, 10.288], [9.973, 4.476, 5.643], [5.22, 5.701, 10.715], [4.869, 6.355, 12.184], [5.882, 6.712, 7.187], [2.73, 8.267, 15.162], [6.75, 8.685, 11.934], [7.026, 9.878, 9.9], [1.796, 0.036, 7.491], [5.55, 1.588, 6.07], [4.544, 6.226, 7.945], [1.841, 8.959, 11.25], [3.195, 3.532, 8.037], [9.208, 6.532, 9.565], [8.516, 3.326, 12.352], [8.982, 1.768, 12.245], [8.651, 4.102, 10.894], [1.057, 1.199, 8.385], [6.973, 10.341, 8.396], [4.412, 6.795, 5.06], [4.245, 4.676, 7.563], [9.366, 8.758, 5.208], [4.045, 2.17, 8.146], [1.296, 2.88, 14.246], [7.913, 9.271, 5.789], [8.308, 4.665, 5.965], [7.144, 5.593, 5.161], [2.264, 9.379, 8.536], [7.047, 3.416, 12.936], [2.872, 6.86, 5.781], [5.365, 10.351, 8.038], [4.493, 6.531, 9.515], [7.734, 9.245, 7.438], [4.368, 9.239, 10.471], [6.051, 6.814, 5.575], [9.563, 4.065, 13.33], [7.751, 3.126, 5.939], [5.811, 9.724, 11.121], [0.754, 0.434, 12.662], [1.9, 8.973, 13.971], [1.797, 7.56, 16.305], [1.903, 3.441, 7.025], [8.583, 6.558, 12.039], [0.908, 4.65, 6.502], [3.609, 9.251, 16.12], [4.708, 6.017, 13.769], [0.64, 10.018, 6.519], [0.274, 8.526, 6.028], [4.538, 0.976, 7.188], [1.702, 1.944, 9.707], [1.712, 7.989, 5.39], [9.842, 10.458, 10.48], [1.786, 5.981, 18.439], [2.62, 6.097, 22.089], [10.361, 2.677, 19.803], [10.593, 2.602, 21.882], [10.17, 4.152, 15.895], [2.62, 9.598, 22.092], [5.443, 2.803, 19.732], [5.696, 6.093, 19.668], [6.438, 2.488, 18.121], [10.583, 6.025, 19.754], [1.047, 2.707, 18.18], [4.086, 9.596, 23.489], [6.75, 0.853, 22.387], [7.866, 2.604, 22.09], [5.338, 6.102, 21.905], [6.75, 7.851, 22.388], [4.461, 4.641, 19.033], [5.381, 0.85, 23.862], [2.593, 4.459, 16.583], [8.196, 4.353, 23.906], [10.186, 9.734, 19.705], [9.439, 4.415, 19.66], [1.452, 4.294, 20.282], [7.863, 9.603, 22.092], [4.38, 7.45, 18.663], [4.086, 2.596, 23.489], [9.343, 2.601, 23.47], [10.635, 7.852, 23.837], [8.195, 0.854, 23.905], [10.591, 6.101, 21.882], [4.085, 6.096, 23.487], [5.338, 9.602, 21.906], [8.673, 9.53, 18.271], [2.411, 8.031, 18.5], [2.938, 7.846, 23.906], [6.491, 7.923, 20.268], [2.938, 4.346, 23.905], [5.381, 7.848, 23.862], [1.506, 0.847, 22.37], [1.473, 7.808, 20.229], [0.938, 5.677, 16.443], [1.506, 4.346, 22.367], [3.75, 7.118, 14.577], [2.938, 0.846, 23.91], [3.096, 3.096, 15.05], [9.343, 6.1, 23.47], [2.621, 4.008, 18.614], [6.602, 4.391, 20.327], [10.636, 4.348, 23.838], [9.433, 7.718, 19.845], [10.634, 0.851, 23.838], [5.381, 4.35, 23.864], [5.946, 9.8, 17.83], [5.339, 2.603, 21.906], [3.388, 9.684, 19.311], [6.258, 0.761, 20.12], [5.279, 9.458, 19.724], [0.933, 9.474, 18.154], [2.621, 2.595, 22.092], [8.424, 7.552, 17.97], [1.505, 7.848, 22.368], [9.342, 9.601, 23.47], [7.458, 0.732, 18.092], [7.865, 6.102, 22.09], [6.072, 9.107, 14.725], [7.48, 1.009, 16.181], [8.196, 7.851, 23.904], [6.75, 4.352, 22.388], [10.591, 9.601, 21.882], [3.553, 2.306, 19.345], [1.045, 0.819, 20.228], [9.947, 6.336, 17.684], [5.317, 0.488, 15.53], [2.356, 0.816, 18.163], [4.837, 4.179, 10.635], [7.686, 7.797, 13.852], [10.022, 0.681, 15.25], [4.258, 1.827, 14.062], [4.163, 4.511, 13.965], [3.497, 1.832, 16.523], [8.827, 8.584, 10.798], [6.796, 6.384, 18.035], [1.058, 5.562, 14.404], [6.109, 6.239, 14.559], [5.579, 7.729, 16.383], [5.115, 2.684, 12.21], [7.411, 4.05, 16.012], [10.024, 8.678, 12.759], [9.113, 1.178, 19.347], [8.008, 7.793, 16.071]]}, "notes_on_the_results": {"known_limit": "Where our DFT code holds a lanthanide's 4f shell in the core, it uses pslibrary's PAW files with an added f projector. That projector was set by agreement with VASP, so a repeat in VASP isn't wholly independent. "}, "run_times": ["melt and quench of 2 cells with the learned potential PET-MAD, 64 runs (162 atoms): 2,104 to 6,999 s each on 4 vCPUs (AMD EPYC, Intel Xeon).", "r²SCAN relaxation in our DFT code, 127 runs (162 atoms): 196 to 1,359 s each on 16 vCPUs (AMD EPYC, Intel Xeon).", "HSE06 single point in our DFT code, 4 runs (162 atoms): 490 to 1,117 s each on 16 vCPUs (AMD EPYC, Intel Xeon)."]}